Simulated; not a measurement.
{"step": "SiO* → O* + Si*", "covered_by": "Si*, 24 in the cell, or 17.7 a nm²", "face": "Mo₃Si(110)", "about": "Part of a network of reactions for the thermal atomic layer deposition of Mo3Si on itself. The slab was cut from the crystal at rev-vdW-DF2's lattice (a = 4.891 Å), and is 6.7 Å thick, with its lowest 44% of atoms held and Si outermost. In rev-vdW-DF2 it had the lowest surface energy of 15 endings of 5 low-index faces that aren't polar, each in its smallest cell, at chemical potentials midway between those of the film's equilibria with its two neighbouring solids. In rev-vdW-DF2's tests of this slab with Cl, CO and an adatom, a finer k-mesh than the energies' moved an energy of adsorption by up to 0.008 eV (0.5%), a wider cell (where the site was the same) by 0.005 eV (0.3%), and more held layers by 0.05 eV (3.1%), where the percentages are of those energies' mean size.", "method": "Plane-wave PAW DFT in our DFT code. rev-vdW-DF2 made the structures and vibrations, from starts that learned potentials proposed, and r²SCAN+rVV10, optB88-vdW and RPBE are single points on those structures. optB88-vdW is close kin to rev-vdW-DF2, so their agreement shows little. RPBE has no dispersion, so it binds large fragments too weakly, to the slab and to each other. A star marks what is adsorbed. Energies are electronic, with no zero-point energy unless they say so. PET-MAD ran with D3 dispersion. The slab is Mo48Si24, with its lowest 32 atoms held, in a cell of 1.35 nm² by 25 Å, with a dipole correction. Its k-mesh is 2×2 shifted for structures and 3×3 shifted for energies, which are extrapolated from a Gaussian smearing of 0.2 eV. Each energy had a search for lower electronic states. rev-vdW-DF2's also tested for a magnet, and the other methods have spin only where it found one. In a bond or a structure the slab's atoms are marked (s) and the layer's (l), and z is from the slab's highest atom under the layer alone. Atoms count as bonded within 1.22 times the sum of their covalent radii plus 0.1 Å, and hollows of different stacking aren't told apart. Wavenumbers are with the slab held still, so by the reduced mass the stretch of a bond to one of its atoms is too low, by up to about half where that atom is much the lighter. The layer is held still too, so the stretch of a heavy atom's bond to one of its light atoms can be several times too low. The layer serves as the surface. Its atoms stay near their places in the lowest arrangement found in which all touch the slab, and none of the slab's moves by over about 1.8 Å. Each energy is taken against that layer alone. Whatever the equation names is added to the whole layer. Whether such a layer would form, or last at a process's temperature, isn't tested here. Each reactant and product is at its lowest found, in a cell of its own with the whole layer.", "the_layer_alone_in_rev-vdW-DF2": {"copies_by_their_bonds": {"Si to 1 Si": 7, "Si to 3 Mo and 2 Si": 5, "Si to 2 Mo and 2 Si": 4, "Si to 1 Mo": 3, "Si to 2 Mo and 1 Si": 2, "Si to 3 Mo and 1 Si": 2, "Si to 3 Mo and 3 Si": 1}, "contacts_of_bonding_length_between_copies": {"Si–Si": 40}}, "search": "The learned potential PET-MAD began 18 scans and 40 guesses with the bonds half made, and refined the lowest. DFT tried 2 of its lowest paths, and a lower one may exist. Moves between sites are taken to be faster than the step.", "known_errors": ["Against 15 barriers of small molecules on Ru, Rh, Ir and NiAl, derived from measurements (three are those of functionals that match molecular beams, one of them RPBE), the mean absolute error was 0.41 eV (46% of the mean size) in rev-vdW-DF2, 0.50 (55%) in r²SCAN+rVV10, 0.35 (39%) in optB88-vdW and 0.16 (18%) in RPBE. On average rev-vdW-DF2 put the 7 from the gas 0.56 eV (77%) too low, the 5 splittings on the surface 0.29 eV (31%) too low and the 3 recombinations 0.28 eV (22%) too high. In rev-vdW-DF2, 29 differences between them of over 0.2 eV (0.87 on average) were 58% off, and 86% had the right sign. So rev-vdW-DF2 missed our pass mark (0.2 eV and 25%, with differences under 50% off and 85% right in sign). RPBE met it. Trends between faces are barely tested. No measured case had a halogen, a precursor or a large ligand, or was on Mo or a silicide.", "No measured case had B, Si, P, a bare cluster or a C–C scission, and the error in an energy of formation grows with each atom.", "That check is of clean faces. Among spectators only two values were checked, water's binding among O on Ru and CO's barrier to burning among O on Rh (with 0.44 of a layer, against the measured 0.5), and the mean absolute error was 0.18 eV (20% of the mean size) in rev-vdW-DF2, 0.33 (37%) in r²SCAN+rVV10, 0.18 (21%) in optB88-vdW and 0.27 (30%) in RPBE. These are too few for a pass.", "A lower arrangement may exist. A fragment that is no step's reactant has seldom had such a start.", "Of 161 random states and tops on covered faces, a search twice as long from another seed found one lower by over 0.1 eV for 29 (18%), by 1.12 eV at most, and only a higher one for 25. It found one for 1 of the 2 that had none.", "In 14 random cases with no spin in the narrower cells, VASP's r²SCAN+rVV10 gave the saddles' heights over their two ends within 0.008 eV of this program's on average (1.0% of their mean size), and 0.04 eV at worst."], "outcome": "The top is a saddle that was converged on DFT's forces, with a negative curvature along its mode. DFT relaxations from its two sides gave the structures before and after it. Those could stop at 0.05 eV/Å, so either may be a shelf and no true minimum.", "top_above_the_reactants_eV": {"covered": {"rev-vdW-DF2": 0.86, "r²SCAN+rVV10": 0.97, "optB88-vdW": 0.96, "RPBE": 1.06, "range": "0.20 eV, 21% of their mean size (0.11 eV without RPBE)"}, "clean": {"rev-vdW-DF2": 0.72, "r²SCAN+rVV10": 0.84, "optB88-vdW": 0.72, "RPBE": 0.93}}, "top_above_the_free_molecule_eV": {"covered": {"rev-vdW-DF2": -1.82, "r²SCAN+rVV10": -2.18, "optB88-vdW": -1.76, "RPBE": -1.17, "range": "1.01 eV, 58% of their mean size (0.42 eV without RPBE)", "signs": "agree"}, "clean": {"rev-vdW-DF2": -1.97, "r²SCAN+rVV10": -2.27, "optB88-vdW": -1.8, "RPBE": -1.23}}, "top_above_the_products_eV": {"covered": {"rev-vdW-DF2": 1.07, "r²SCAN+rVV10": 1.28, "optB88-vdW": 1.15, "RPBE": 1.29, "range": "0.22 eV, 18% of their mean size (0.21 eV without RPBE)"}, "clean": {"rev-vdW-DF2": 0.57, "r²SCAN+rVV10": 0.6, "optB88-vdW": 0.57, "RPBE": 0.67}}, "reaction_energy_eV": {"covered": {"rev-vdW-DF2": -0.2, "r²SCAN+rVV10": -0.31, "optB88-vdW": -0.19, "RPBE": -0.23, "range": "0.12 eV, 52% of their mean size (0.12 eV without RPBE)", "signs": "agree"}, "clean": {"rev-vdW-DF2": 0.15, "r²SCAN+rVV10": 0.24, "optB88-vdW": 0.15, "RPBE": 0.25}}, "rise_of_the_top_from_the_clean_face_eV": {"rev-vdW-DF2": 0.15, "r²SCAN+rVV10": 0.09, "optB88-vdW": 0.05, "RPBE": 0.07, "range": "0.10 eV, of values near zero (0.10 eV without RPBE)", "signs": "agree"}, "rates": {"about": "By transition-state theory, at kT/h over the highest in free energy of the top and the two sides, with no tunnelling, diffusion or count of equivalent paths. Where two fragments meet, a constant is per site, and is to be multiplied by both coverages. The adsorbate's atoms vibrate harmonically on a rigid slab, with imaginary modes and those under 50 cm⁻¹ raised to that, which understates the entropy of what is loosely bound. They leave out the layer's own vibrations and the entropy of its arrangements.", "°C": [200, 300, 400], "forward": {"rev-vdW-DF2_zero_point_change_to_the_top_eV": -0.03, "rev-vdW-DF2_prefactor_over_the_top_at_300_°C_per_s": "5.1e+12", "log10_rate_constant_per_s": {"rev-vdW-DF2": [3.8, 5.4, 6.5], "r²SCAN+rVV10": [2.7, 4.4, 5.7], "optB88-vdW": [2.8, 4.6, 5.8], "RPBE": [1.7, 3.7, 5.0], "range": [2.1, 1.7, 1.5], "range_without_RPBE": [1.1, 1.0, 0.8]}}, "backward": {"rev-vdW-DF2_zero_point_change_to_the_top_eV": -0.03, "rev-vdW-DF2_prefactor_over_the_top_at_300_°C_per_s": "7.6e+12", "log10_rate_constant_per_s": {"rev-vdW-DF2": [1.8, 3.8, 5.1], "r²SCAN+rVV10": [-0.5, 1.9, 3.5], "optB88-vdW": [0.9, 3.0, 4.5], "RPBE": [-0.6, 1.8, 3.5], "range": [2.4, 2.0, 1.6], "range_without_RPBE": [2.3, 1.9, 1.6]}}, "from_the_gas": {"about": "Of an ideal gas that is trapped at every collision, and then either leaves or takes this step, on 15 sites a nm².", "collisions_per_site_and_s_at_10_Pa": [12000.0, 11000.0, 10000.0], "log10_chance_per_collision": {"rev-vdW-DF2": [0.0, 0.0, 0.0], "r²SCAN+rVV10": [0.0, 0.0, 0.0], "optB88-vdW": [0.0, 0.0, 0.0], "RPBE": [0.0, 0.0, 0.0], "range": [0.0, 0.0, 0.0], "range_without_RPBE": [0.0, 0.0, 0.0]}}}, "in_rev-vdW-DF2": {"apart": {"SiO*": "O to 1 Si; Si to 2 Si", "O*": "O to 2 Si", "Si*": "Si to 3 Si"}, "along_the_path": {"before": {"eV_against_the_top_on_the_structures_mesh": -0.03, "parting_O1–Si2_Å": 1.99, "bonded": "O to 2 Si; Si to 2 Si"}, "top": {"eV_against_the_top_on_the_structures_mesh": 0.0, "parting_O1–Si2_Å": 2.38, "bonded": "O to 2 Si; Si to 2 Si"}, "after": {"eV_against_the_top_on_the_structures_mesh": -0.83, "parting_O1–Si2_Å": 4.3, "bonded": "O to 2 Si; Si to 1 Mo and 4 Si"}}, "at_the_top": {"bonds_to_the_slab_Å": {"O1–Si(l)": [1.74, 1.76], "Si2–Si(l)": [2.41, 2.45]}, "bader_charge_e": -1.24, "bader_charges_e": {"O1": -1.6, "Si2": 0.36}, "work_function_eV": {"the_layer_alone": 4.65, "with_it": 4.57}, "wavenumbers_cm-1": "66i 162 221 249 437 522", "structure_Å": "O1 0.00 0.00 3.11; Si2 -0.93 -2.19 3.16; Si(l) 1.47 -0.33 2.25; Si(l) -1.11 1.01 2.20; Si(l) -3.21 -1.97 2.38; Si(l) -0.27 -2.80 0.88"}}, "notes": ["The equation's Si* is a further atom on the whole layer, which is often bound more weakly than the layer's own, and its coverage isn't the layer's."], "doubts": ["Some of these results are doubtful; see the notes after them."], "notes_on_the_results": {"doubts": ["SiO* moves an atom of the slab or the layer by 1.46 Å, so it doesn't simply lie on the face as that was cut.", "Si* moves distant atoms of the slab or the layer by up to 0.57 Å, so its energy may include a change of the face itself."]}, "run_times": ["a search for a fragment's layers with the learned potential PET-MAD (104 atoms): 2,033 s on 16 vCPUs (AMD EPYC).", "anneals by molecular dynamics, and relaxations with a learned potential, and not DFT (96 atoms): 96 s on one shared H100.", "relaxations with a learned potential, and not DFT (96 atoms): 3 s on one shared H100.", "rev-vdW-DF2 relaxation of a slab in our DFT code, 5 runs (96 atoms): 99 to 278 s each on 16 vCPUs (AMD EPYC).", "rev-vdW-DF2 single point on a slab in our DFT code, with a search for lower electronic states, 4 runs (96 to 98 atoms): 51 to 782 s each on 16 vCPUs (AMD EPYC, Intel Xeon).", "a search for a fragment's poses with the learned potential PET-MAD (98 atoms): 266 s on 16 vCPUs (Intel Xeon).", "a search for a step's saddles with the learned potential PET-MAD (98 atoms): 1,034 s on 16 vCPUs (AMD EPYC).", "rev-vdW-DF2 search for a saddle and its ends in our DFT code, with the learned potential PET-MAD choosing the steps (98 atoms): 676 s on 16 vCPUs (AMD EPYC).", "r²SCAN+rVV10 single point on a slab in our DFT code, with a search for lower electronic states, 2 runs (96 to 98 atoms): 280 to 293 s each on 16 vCPUs (AMD EPYC, Intel Xeon).", "optB88-vdW single point on a slab in our DFT code, with a search for lower electronic states, 2 runs (96 to 98 atoms): 69 to 88 s each on 16 vCPUs (AMD EPYC).", "RPBE single point on a slab in our DFT code, with a search for lower electronic states, 2 runs (96 to 98 atoms): 58 to 63 s each on 16 vCPUs (AMD EPYC, Intel Xeon).", "rev-vdW-DF2 force constants of an adsorbate by finite differences in our DFT code (98 atoms): 229 s on 16 vCPUs (AMD EPYC)."]}